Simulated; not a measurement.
{"title": "Infrared bands before and after a step. Next cycle's ligand exchange, on α-cristobalite SiO₂(101) with 4.9 single silanols per nm²: first HfCl₄ binds at O–H and loses Cl as HCl; then H₂O replaces the grafted group's Cl with OH, releasing HCl (three times); and in this step InMe₃ binds at the grafted group's O–H and loses Me as CH₄", "sort": "next cycle's ligand exchange", "process": "Steps of this sort occur in a precursor's half-cycle of atomic layer deposition. These molecules and this surface are one of many combinations that were calculated for comparison, and need not be a working process.", "equation": "Hf–O–H* + InMe₃ → Hf–O–InMe₂* + CH₄", "notation": "A star marks what is bound to the surface. The atoms before a grafted atom count the surface's hydrogens that its ligands have taken, and it may be bonded to more. Me is methyl.", "surface": "α-cristobalite SiO₂(101) with 4.9 single silanols per nm², carrying the product of O–H* + HfCl₄ → O–HfCl₃* + HCl, and then of O–HfCl₃* + H₂O → O–HfCl₂(OH)* + HCl, and then of O–HfCl₂(OH)* + H₂O → O–HfCl(OH)₂* + HCl, and then of O–HfCl(OH)₂* + H₂O → O–Hf(OH)₃* + HCl. Its Hf atom is bonded to one O and one OH of the face's own", "molecules": ["HfCl₄, hafnium tetrachloride", "H₂O, water", "InMe₃, trimethylindium (TMIn)", "CH₄, methane"], "series": [{"series": "on α-cristobalite SiO₂(101) with 4.9 single silanols per nm²: first HfCl₄ binds at O–H and loses Cl as HCl; then H₂O replaces the grafted group's Cl with OH, releasing HCl (three times); and in this step MMe₃ binds at the grafted group's O–H and loses Me as CH₄", "what_changes": "the central atom M", "here": "In"}, {"series": "on α-cristobalite SiO₂(101) with 4.9 single silanols per nm², at a grafted M–OH: InMe₃ binds at O–H and loses Me as CH₄", "what_changes": "the hydroxide or amide that is grafted beneath", "here": "Hf(OH)₃"}], "method": {"structures": "The slab was cut from the bulk crystal, with two sheets of tetrahedra. Its lowest layers are held at the bulk's places, and their cut bonds are capped with H. Its top was annealed with the learned potential PET-MAD-S 1.6, and r²SCAN+rVV10 then chose among several forms. The cell has r²SCAN+rVV10's own lattice constants. A learned potential (or in a few steps a rule) proposed the step's product, and r²SCAN+rVV10 in our DFT code relaxed it and the surface before the step. Lower forms may exist. The periodic cell is 12.86 by 12.86 Å at 99°, with about 10 Å of vacuum along z. For this record each method relaxed all but the 40 held atoms again, in that same cell, by our quasi-Newton optimiser on VASP's forces, to 0.015 eV/Å unless a doubt says otherwise.", "dft": "Plane-wave PAW DFT in VASP 6.6.1, with a cutoff of 520 eV, the Γ point alone, Gaussian smearing of 0.01 eV, a dipole correction, and no spin unless a note says so. A value is r²SCAN+rVV10's unless it names another method.", "vibrations": "Each method's force constants are from central differences of its forces, at ±0.03 Å, or ±0.015 Å for an H on C, N, O, F or another H. Only the atoms whose positions are listed move: the added and the reacting groups, some other groups whose bond to H the step stretches, shortens or turns, and some of the atoms that hold them. The others are held in place, and atoms that a translation of the slab relates share their constants.", "bands": "A band gathers nearby modes with one assignment, and gives their summed intensity and their mean wavenumber, weighted by the intensities of r²SCAN+rVV10's modes. Another method's modes, and those with every moving H replaced by D, are matched by overlap, and left out where that is poor. Modes under 300 cm⁻¹ aren't given, nor the slab's own, nor most that are dark because like groups move out of phase. A band's coupling is the kinetic energy that the held neighbours would have as free masses, as a share of its own. It's stated from 4%, where the band is less sure, and the band is left out from 8%, or from 30% for a ligand's own motion. Some that are given still lie among the slab's own phonons, and would mix with them.", "assignments": "Our code makes the assignments, by each bond's share of the potential energy and the bends' kinetic energies. Shares are rough for bends, and for bonds in a ring or a bridge, so a name with a share under half is unsure too. “On” lists a group's bonded neighbours, and a dash says nothing of a bond's order. Symmetric and antisymmetric compare a bridge's bonds to like atoms, and otherwise the like bonds of the atom that is named first. A skeletal bend changes the directions of the named atom's bonds to heavy atoms. Its share is scaled down above 1100 cm⁻¹, where such motion is mostly recoil. A group is called hydrogen-bonded if its H points towards a C, N, O or F within 2.2 Å, and weakly so within 2.6 Å. Those limits are 2.3 and 2.9 Å for a heavier chalcogen or halogen, and 1.8 and 2.05 Å for a hydride. A force constant is the Cartesian one between the bond's two atoms, along the bond, and not a valence one.", "intensities": "An intensity is the usual double-harmonic one, per mole of cells, for only the named directions of the field. The normal one is from the slope of the whole cell's dipole, so it includes the slab's screening, and is that for a field in the vacuum. That slope is found from the forces in fields of ±0.1 V/Å in PBEsol, and otherwise from the displacements. The in-plane one sums both directions, from PBEsol's Born charges by perturbation theory, with no dipole correction. These are rough on so few k-points, and what their sum misses zero by is taken off the slab's own heavy atoms. ", "anharmonicity": "“With anharmonicity” is an estimate for stretches of H, which takes each bond as a Morse oscillator whose exponent is from DFT's forces at ±0.06 Å, with one exponent for all of a carbon's H. It's rough for hydrogen-bonded groups."}, "known_errors": ["Against 27 measured bands of groups on oxides and nitrides, mostly as powders or films, r²SCAN+rVV10's wavenumbers (with anharmonicity for stretches of H, and otherwise harmonic) are a median 1.5% off, or 27 cm⁻¹, with 11 too high. 25 are within 6%, and the worst is 9% off. Of 24 differences of 20 cm⁻¹ or more between like bands, 19 have the right sign, and their median error is 60%. 2 more measured bands couldn't be matched with a calculated one. 1 hadn't finished, and couldn't turn the verdict. That missed our marks, which were a median of 2.5%, nine in ten within 6%, four signs in five, and differences to 50%.", "Intensities weren't checked on surfaces. In 21 measured bands of 8 small gases, r²SCAN+rVV10's are a median 18% off, and lie between 0.7 and 1.6 times the measured ones, which are themselves unsure by 10 to 20%.", "The former's intensities of over 10 km/mol changed by a median of under 1% (at most 87%).", "The former's intensities of over 10 km/mol changed by a median 3% (at most 25%).", "Wavenumbers are unscaled, and are for this one structure at rest, with its periodic images moving in phase. Overtones, Fermi resonances, line widths, temperature, other conformers and sites, and coupling to groups that are held are all left out."], "doubts": ["Some of these results are doubtful; see the notes after them."], "before_the_step": {"moving_atoms": "HfSi₄H₆O₇", "modes_given": "21 of 54", "bands": [{"assignment": "O–H stretch of OH on Hf", "at": "O117", "modes": 1, "harmonic_per_cm": {"r²SCAN+rVV10": 3928, "rev-vdW-DF2": 3804, "PBEsol": 3828}, "with_anharmonicity_per_cm": 3743, "harmonic_with_D_per_cm": 2864, "bond_Å": {"r²SCAN+rVV10": 0.954, "rev-vdW-DF2": 0.964, "PBEsol": 0.964}, "force_constant_eV_per_Å2": 53.3}, {"assignment": "O–H stretch of OH on Hf", "at": "O114", "modes": 1, "harmonic_per_cm": {"r²SCAN+rVV10": 3852, "rev-vdW-DF2": 3728, "PBEsol": 3752}, "with_anharmonicity_per_cm": 3667, "harmonic_with_D_per_cm": 2806, "normal_intensity_km_per_mol": {"r²SCAN+rVV10": 0.3, "rev-vdW-DF2": 0.6, "PBEsol": 0.8}, "bond_Å": {"r²SCAN+rVV10": 0.959, "rev-vdW-DF2": 0.969, "PBEsol": 0.969}, "force_constant_eV_per_Å2": 51.2}, {"assignment": "O–H stretch of OH on Hf", "at": "O111", "modes": 1, "harmonic_per_cm": {"r²SCAN+rVV10": 3807, "rev-vdW-DF2": 3683, "PBEsol": 3709}, "with_anharmonicity_per_cm": 3623, "harmonic_with_D_per_cm": 2771, "bond_Å": {"r²SCAN+rVV10": 0.962, "rev-vdW-DF2": 0.973, "PBEsol": 0.973}, "force_constant_eV_per_Å2": 49.6}, {"assignment": "O–H stretch of OH on Hf and Si", "at": "O104", "modes": 1, "harmonic_per_cm": {"r²SCAN+rVV10": 3693, "rev-vdW-DF2": 3574, "PBEsol": 3541}, "with_anharmonicity_per_cm": 3501, "harmonic_with_D_per_cm": 2688, "bond_Å": {"r²SCAN+rVV10": 0.969, "rev-vdW-DF2": 0.979, "PBEsol": 0.982}, "force_constant_eV_per_Å2": 46.2}, {"assignment": "O–H stretch of hydrogen-bonded OH on Si", "at": "O97 O105", "modes": 2, "harmonic_per_cm": {"r²SCAN+rVV10": 3338, "rev-vdW-DF2": 3206, "PBEsol": 3069}, "range_per_cm": [3331, 3359], "by_field_per_cm": {"normal": 3355, "in_plane": 3336}, "with_anharmonicity_per_cm": 3072, "harmonic_with_D_per_cm": 2438, "bond_Å": {"r²SCAN+rVV10": 0.983, "rev-vdW-DF2": 0.995, "PBEsol": 1.004}, "force_constant_eV_per_Å2": 39.5, "hydrogen_bond": "1.77 Å from H to O"}, {"assignment": "bend of OH on Si", "at": "O105", "modes": 1, "harmonic_per_cm": {"r²SCAN+rVV10": 1087, "rev-vdW-DF2": 1073, "PBEsol": 1106}, "harmonic_with_D_per_cm": 808, "normal_intensity_km_per_mol": {"r²SCAN+rVV10": 34, "rev-vdW-DF2": 25, "PBEsol": 21}}, {"assignment": "Si–O stretch of O on Hf and Si", "at": "O98", "share_percent": 50, "mixed_with": "Hf–O stretch of O on Hf and Si (18%)", "modes": 1, "harmonic_per_cm": {"r²SCAN+rVV10": 1051, "rev-vdW-DF2": 1020, "PBEsol": 1036}, "harmonic_with_D_per_cm": 1046, "normal_intensity_km_per_mol": {"r²SCAN+rVV10": 380, "rev-vdW-DF2": 360, "PBEsol": 180}, "bond_Å": {"r²SCAN+rVV10": 1.608, "rev-vdW-DF2": 1.621, "PBEsol": 1.619}, "force_constant_eV_per_Å2": 26.6}, {"assignment": "bend of OH on Hf and Si", "at": "O104", "share_percent": 36, "mixed_with": "Si–O stretch of OH on Si (21%); bend of OH on Si (18%)", "modes": 2, "harmonic_per_cm": {"r²SCAN+rVV10": 1004, "rev-vdW-DF2": 980, "PBEsol": 972}, "range_per_cm": [996, 1015], "by_field_per_cm": {"normal": 996, "in_plane": 1005}, "normal_intensity_km_per_mol": {"r²SCAN+rVV10": 17, "rev-vdW-DF2": 16, "PBEsol": 230}, "in_plane_intensity_km_per_mol": {"PBEsol": 430}}, {"assignment": "Si–O stretch of OH on Si", "at": "O97 O105", "share_percent": 68, "modes": 2, "harmonic_per_cm": {"r²SCAN+rVV10": 949, "rev-vdW-DF2": 919, "PBEsol": 942}, "range_per_cm": [934, 960], "harmonic_with_D_per_cm": 956, "bond_Å": {"r²SCAN+rVV10": 1.615, "rev-vdW-DF2": 1.629, "PBEsol": 1.623}, "force_constant_eV_per_Å2": 28.1}, {"assignment": "Si–O stretch of OH on Hf and Si", "at": "O104", "share_percent": 47, "mixed_with": "torsion of OH on Si (17%)", "modes": 2, "harmonic_per_cm": {"r²SCAN+rVV10": 843, "rev-vdW-DF2": 821, "PBEsol": 845}, "range_per_cm": [839, 857], "by_field_per_cm": {"normal": 856, "in_plane": 841}, "normal_intensity_km_per_mol": {"r²SCAN+rVV10": 35, "rev-vdW-DF2": 29, "PBEsol": 55}, "in_plane_intensity_km_per_mol": {"PBEsol": 320}, "bond_Å": {"r²SCAN+rVV10": 1.668, "rev-vdW-DF2": 1.682, "PBEsol": 1.679}, "force_constant_eV_per_Å2": 19.9}, {"assignment": "torsion of OH on Si", "at": "O105", "share_percent": 76, "modes": 1, "harmonic_per_cm": {"r²SCAN+rVV10": 813, "rev-vdW-DF2": 798, "PBEsol": 870}, "normal_intensity_km_per_mol": {"r²SCAN+rVV10": 24, "rev-vdW-DF2": 25, "PBEsol": 4.4}, "in_plane_intensity_km_per_mol": {"PBEsol": 77}}, {"assignment": "Hf–O stretch of OH on Hf", "at": "O117", "share_percent": 75, "mixed_with": "motion of the slab's own bonds (16%)", "coupling_percent": 12, "modes": 1, "harmonic_per_cm": {"r²SCAN+rVV10": 702, "rev-vdW-DF2": 685, "PBEsol": 698}, "harmonic_with_D_per_cm": 677, "normal_intensity_km_per_mol": {"r²SCAN+rVV10": 98, "rev-vdW-DF2": 90, "PBEsol": 63}, "in_plane_intensity_km_per_mol": {"PBEsol": 100}, "bond_Å": {"r²SCAN+rVV10": 1.916, "rev-vdW-DF2": 1.925, "PBEsol": 1.915}, "force_constant_eV_per_Å2": 25.1}, {"assignment": "Hf–O stretch of OH on Hf", "at": "O114", "share_percent": 52, "mixed_with": "bend of OH on Hf (31%)", "coupling_percent": 4, "modes": 1, "harmonic_per_cm": {"r²SCAN+rVV10": 616, "rev-vdW-DF2": 609, "PBEsol": 617}, "normal_intensity_km_per_mol": {"r²SCAN+rVV10": 1.0, "rev-vdW-DF2": 1.1, "PBEsol": 1.7}, "in_plane_intensity_km_per_mol": {"PBEsol": 52}, "bond_Å": {"r²SCAN+rVV10": 1.987, "rev-vdW-DF2": 1.998, "PBEsol": 1.993}, "force_constant_eV_per_Å2": 17.2}, {"assignment": "Hf–O stretch of OH on Hf", "at": "O111 O114", "share_percent": 61, "mixed_with": "bend of OH on Hf (17%)", "modes": 2, "harmonic_per_cm": {"r²SCAN+rVV10": 546, "rev-vdW-DF2": 531, "PBEsol": 532}, "range_per_cm": [536, 552], "by_field_per_cm": {"normal": 538, "in_plane": 546}, "bond_Å": {"r²SCAN+rVV10": 2.016, "rev-vdW-DF2": 2.028, "PBEsol": 2.028}, "force_constant_eV_per_Å2": 15.1}, {"assignment": "bend of OH on Hf and Si", "at": "O104", "share_percent": 63, "coupling_percent": 8, "modes": 1, "harmonic_per_cm": {"r²SCAN+rVV10": 521, "rev-vdW-DF2": 499, "PBEsol": 546}}, {"assignment": "torsion of OH on Hf", "at": "O111", "share_percent": 76, "coupling_percent": 14, "modes": 1, "harmonic_per_cm": {"r²SCAN+rVV10": 429, "rev-vdW-DF2": 419, "PBEsol": 419}, "harmonic_with_D_per_cm": 328}], "strongest_left_out_for_their_coupling": ["bend of OH on Hf", "torsion of OH on Hf", "skeletal bend at Hf on five O", "Hf–O stretch of OH on Hf and Si", "Hf–O stretch of O on Hf and Si"]}, "after_the_step": {"moving_atoms": "HfInSi₄C₂H₁₁O₇", "modes_given": "38 of 78", "bands": [{"assignment": "O–H stretch of OH on Hf", "at": "O114", "share_percent": 68, "mixed_with": "O–H stretch of OH on Hf and In (32%)", "modes": 1, "harmonic_per_cm": {"r²SCAN+rVV10": 3856, "rev-vdW-DF2": 3731, "PBEsol": 3749}, "with_anharmonicity_per_cm": 3670, "harmonic_with_D_per_cm": 2809, "bond_Å": {"r²SCAN+rVV10": 0.959, "rev-vdW-DF2": 0.969, "PBEsol": 0.969}, "force_constant_eV_per_Å2": 51.1}, {"assignment": "O–H stretch of OH on Hf and In", "at": "O117", "share_percent": 68, "mixed_with": "O–H stretch of OH on Hf (32%)", "modes": 1, "harmonic_per_cm": {"r²SCAN+rVV10": 3854, "rev-vdW-DF2": 3727, "PBEsol": 3755}, "with_anharmonicity_per_cm": 3668, "harmonic_with_D_per_cm": 2807, "bond_Å": {"r²SCAN+rVV10": 0.959, "rev-vdW-DF2": 0.969, "PBEsol": 0.969}, "force_constant_eV_per_Å2": 51.0}, {"assignment": "O–H stretch of hydrogen-bonded OH on Hf and Si", "at": "O104", "modes": 1, "harmonic_per_cm": {"r²SCAN+rVV10": 3617, "rev-vdW-DF2": 3497, "PBEsol": 3293}, "with_anharmonicity_per_cm": 3418, "harmonic_with_D_per_cm": 2632, "bond_Å": {"r²SCAN+rVV10": 0.973, "rev-vdW-DF2": 0.983, "PBEsol": 0.996}, "force_constant_eV_per_Å2": 44.2, "hydrogen_bond": "2.06 Å from H to O"}, {"assignment": "O–H stretch of hydrogen-bonded OH on Si", "at": "O105", "modes": 1, "harmonic_per_cm": {"r²SCAN+rVV10": 3415, "rev-vdW-DF2": 3282, "PBEsol": 3105}, "with_anharmonicity_per_cm": 3165, "harmonic_with_D_per_cm": 2493, "bond_Å": {"r²SCAN+rVV10": 0.981, "rev-vdW-DF2": 0.993, "PBEsol": 1.004}, "force_constant_eV_per_Å2": 40.9, "hydrogen_bond": "1.86 Å from H to O"}, {"assignment": "antisymmetric C–H stretch of CH₃ on In", "at": "C120 C128", "modes": 4, "harmonic_per_cm": {"r²SCAN+rVV10": 3128, "rev-vdW-DF2": 3052, "PBEsol": 3070}, "range_per_cm": [3123, 3134], "with_anharmonicity_per_cm": 3000, "harmonic_with_D_per_cm": 2316, "normal_intensity_km_per_mol": {"r²SCAN+rVV10": 8.3, "rev-vdW-DF2": 6.5, "PBEsol": 4.9}, "in_plane_intensity_km_per_mol": {"PBEsol": 13}, "bond_Å": {"r²SCAN+rVV10": 1.091, "rev-vdW-DF2": 1.099, "PBEsol": 1.101}, "force_constant_eV_per_Å2": 30.9}, {"assignment": "symmetric C–H stretch of CH₃ on In", "at": "C120 C128", "modes": 2, "harmonic_per_cm": {"r²SCAN+rVV10": 3029, "rev-vdW-DF2": 2956, "PBEsol": 2970}, "with_anharmonicity_per_cm": 2901, "harmonic_with_D_per_cm": 2170, "normal_intensity_km_per_mol": {"r²SCAN+rVV10": 10, "rev-vdW-DF2": 8.0, "PBEsol": 4.1}, "in_plane_intensity_km_per_mol": {"PBEsol": 9.8}, "bond_Å": {"r²SCAN+rVV10": 1.091, "rev-vdW-DF2": 1.099, "PBEsol": 1.101}, "force_constant_eV_per_Å2": 30.9}, {"assignment": "O–H stretch of hydrogen-bonded OH on Si", "at": "O97", "modes": 1, "harmonic_per_cm": {"r²SCAN+rVV10": 2965, "rev-vdW-DF2": 2860, "PBEsol": 2760}, "with_anharmonicity_per_cm": 2613, "harmonic_with_D_per_cm": 2175, "bond_Å": {"r²SCAN+rVV10": 1.002, "rev-vdW-DF2": 1.014, "PBEsol": 1.022}, "force_constant_eV_per_Å2": 32.1, "hydrogen_bond": "1.63 Å from H to O"}, {"assignment": "antisymmetric deformation of CH₃ on In", "at": "C120 C128", "modes": 4, "harmonic_per_cm": {"r²SCAN+rVV10": 1446, "rev-vdW-DF2": 1404, "PBEsol": 1382}, "range_per_cm": [1437, 1450], "harmonic_with_D_per_cm": 1047, "normal_intensity_km_per_mol": {"r²SCAN+rVV10": 0.6, "rev-vdW-DF2": 0.7, "PBEsol": 1.1}, "in_plane_intensity_km_per_mol": {"PBEsol": 3.9}}, {"assignment": "umbrella of CH₃ on In", "at": "C120 C128", "modes": 2, "harmonic_per_cm": {"r²SCAN+rVV10": 1184, "rev-vdW-DF2": 1153, "PBEsol": 1137}, "range_per_cm": [1180, 1186], "harmonic_with_D_per_cm": 914, "normal_intensity_km_per_mol": {"r²SCAN+rVV10": 0.3, "rev-vdW-DF2": 0.1, "PBEsol": 0.7}, "in_plane_intensity_km_per_mol": {"PBEsol": 1.3}}, {"assignment": "bend of OH on Si", "at": "O97", "share_percent": 68, "modes": 1, "harmonic_per_cm": {"r²SCAN+rVV10": 1069, "rev-vdW-DF2": 1047, "PBEsol": 1072}, "harmonic_with_D_per_cm": 788}, {"assignment": "Si–O stretch of O on Hf and Si", "at": "O98", "share_percent": 54, "modes": 1, "harmonic_per_cm": {"r²SCAN+rVV10": 1042, "rev-vdW-DF2": 1005, "PBEsol": 1014}, "harmonic_with_D_per_cm": 1037, "bond_Å": {"r²SCAN+rVV10": 1.609, "rev-vdW-DF2": 1.621, "PBEsol": 1.621}, "force_constant_eV_per_Å2": 26.5}, {"assignment": "bend of OH on Si", "at": "O105", "share_percent": 59, "modes": 1, "harmonic_per_cm": {"r²SCAN+rVV10": 1032, "rev-vdW-DF2": 1019, "PBEsol": 1067}}, {"assignment": "bend of OH on Hf and Si", "at": "O104", "share_percent": 73, "modes": 1, "harmonic_per_cm": {"r²SCAN+rVV10": 983, "rev-vdW-DF2": 950}}, {"assignment": "Si–O stretch of OH on Si", "at": "O97 O105", "share_percent": 78, "modes": 2, "harmonic_per_cm": {"r²SCAN+rVV10": 953, "rev-vdW-DF2": 920, "PBEsol": 941}, "range_per_cm": [945, 966], "by_field_per_cm": {"normal": 958, "in_plane": 951}, "harmonic_with_D_per_cm": 955, "bond_Å": {"r²SCAN+rVV10": 1.614, "rev-vdW-DF2": 1.628, "PBEsol": 1.622}, "force_constant_eV_per_Å2": 28.1}, {"assignment": "torsion of OH on Si", "at": "O97", "modes": 1, "harmonic_per_cm": {"r²SCAN+rVV10": 921, "rev-vdW-DF2": 905}, "normal_intensity_km_per_mol": {"r²SCAN+rVV10": 1.4, "rev-vdW-DF2": 0.6}}, {"assignment": "Si–O stretch of OH on Hf and Si", "at": "O104", "modes": 1, "harmonic_per_cm": {"r²SCAN+rVV10": 861, "rev-vdW-DF2": 829, "PBEsol": 843}, "harmonic_with_D_per_cm": 866, "bond_Å": {"r²SCAN+rVV10": 1.664, "rev-vdW-DF2": 1.677, "PBEsol": 1.672}, "force_constant_eV_per_Å2": 20.2}, {"assignment": "torsion of OH on Si", "at": "O105", "share_percent": 74, "mixed_with": "bend of OH on Hf (16%)", "modes": 1, "harmonic_per_cm": {"r²SCAN+rVV10": 788, "rev-vdW-DF2": 776, "PBEsol": 870}}, {"assignment": "rock of CH₃ on In", "at": "C120 C128", "modes": 2, "harmonic_per_cm": {"r²SCAN+rVV10": 736, "rev-vdW-DF2": 725, "PBEsol": 719}, "range_per_cm": [732, 741], "by_field_per_cm": {"normal": 741, "in_plane": 735}, "harmonic_with_D_per_cm": 568}, {"assignment": "rock of CH₃ on In", "at": "C120 C128", "coupling_percent": 10, "modes": 2, "harmonic_per_cm": {"r²SCAN+rVV10": 692, "rev-vdW-DF2": 684, "PBEsol": 677}, "range_per_cm": [670, 692], "harmonic_with_D_per_cm": 522}, {"assignment": "Hf–O stretch of O on Hf and In", "at": "O111", "share_percent": 42, "mixed_with": "motion of the slab's own bonds (18%)", "coupling_percent": 12, "modes": 1, "harmonic_per_cm": {"r²SCAN+rVV10": 679, "rev-vdW-DF2": 659, "PBEsol": 659}, "bond_Å": {"r²SCAN+rVV10": 1.942, "rev-vdW-DF2": 1.951, "PBEsol": 1.961}, "force_constant_eV_per_Å2": 19.0}, {"assignment": "bend of OH on Hf and In", "at": "O117", "share_percent": 59, "modes": 1, "harmonic_per_cm": {"r²SCAN+rVV10": 644, "rev-vdW-DF2": 627, "PBEsol": 622}, "harmonic_with_D_per_cm": 478, "normal_intensity_km_per_mol": {"r²SCAN+rVV10": 0.5, "rev-vdW-DF2": 0.4, "PBEsol": 0.8}}, {"assignment": "bend of OH on Hf and Si", "at": "O104", "share_percent": 45, "mixed_with": "Hf–O stretch of OH on Hf (18%)", "coupling_percent": 6, "modes": 1, "harmonic_per_cm": {"r²SCAN+rVV10": 568, "rev-vdW-DF2": 538}}, {"assignment": "Hf–O stretch of OH on Hf and In", "at": "O117", "modes": 1, "harmonic_per_cm": {"r²SCAN+rVV10": 553, "rev-vdW-DF2": 542, "PBEsol": 550}, "bond_Å": {"r²SCAN+rVV10": 2.025, "rev-vdW-DF2": 2.031, "PBEsol": 2.019}, "force_constant_eV_per_Å2": 14.6}, {"assignment": "antisymmetric In–C stretch of CH₃ on In", "at": "C120 C128", "modes": 1, "harmonic_per_cm": {"r²SCAN+rVV10": 540, "rev-vdW-DF2": 519, "PBEsol": 534}, "harmonic_with_D_per_cm": 495, "bond_Å": {"r²SCAN+rVV10": 2.139, "rev-vdW-DF2": 2.15, "PBEsol": 2.129}, "force_constant_eV_per_Å2": 10.4}, {"assignment": "bend of OH on Hf", "at": "O114", "share_percent": 48, "mixed_with": "Hf–O stretch of OH on Hf (25%); torsion of OH on Si (18%)", "modes": 1, "harmonic_per_cm": {"r²SCAN+rVV10": 509, "rev-vdW-DF2": 504, "PBEsol": 520}, "harmonic_with_D_per_cm": 399}, {"assignment": "symmetric In–C stretch of CH₃ on In", "at": "C120 C128", "modes": 1, "harmonic_per_cm": {"r²SCAN+rVV10": 486, "rev-vdW-DF2": 461, "PBEsol": 478}, "harmonic_with_D_per_cm": 443, "normal_intensity_km_per_mol": {"r²SCAN+rVV10": 0.1, "rev-vdW-DF2": 0.0, "PBEsol": 0.0}, "bond_Å": {"r²SCAN+rVV10": 2.14, "rev-vdW-DF2": 2.151, "PBEsol": 2.13}, "force_constant_eV_per_Å2": 10.4}, {"assignment": "In–O stretch of O on Hf and In", "at": "O111", "share_percent": 66, "coupling_percent": 8, "modes": 1, "harmonic_per_cm": {"r²SCAN+rVV10": 454, "rev-vdW-DF2": 431, "PBEsol": 441}, "bond_Å": {"r²SCAN+rVV10": 2.15, "rev-vdW-DF2": 2.174, "PBEsol": 2.163}, "force_constant_eV_per_Å2": 6.5}], "strongest_left_out_for_their_coupling": ["Hf–O stretch of OH on Hf", "Hf–O stretch of O on Hf and Si", "torsion of OH on Hf", "skeletal bend at Hf on five O", "Hf–O stretch of OH on Hf and Si"]}, "difference_spectrum": {"about": "r²SCAN+rVV10's harmonic spectrum of the moving groups alone, after the step less before, for a field along the normal, with Gaussian lines 20 cm⁻¹ wide at half height. These are its largest peaks above 1130 cm⁻¹ that come from the bands given, each as the km/mol of one line of the same height. A band that only shifts makes a loss beside a gain, though one of the two can be too low or too weak to be listed. Gases aren't included. Nor are any groups that were held, whose intensities can change by as much or more, as an adsorbate screens or turns them.", "peaks": [{"per_cm": 3928, "mostly": "O–H stretch of OH on Hf"}, {"per_cm": 3855, "mostly": "O–H stretch of OH on Hf"}, {"per_cm": 3807, "mostly": "O–H stretch of OH on Hf"}, {"per_cm": 3693, "mostly": "O–H stretch of OH on Hf and Si"}, {"per_cm": 3617, "mostly": "O–H stretch of hydrogen-bonded OH on Hf and Si"}, {"per_cm": 3415, "mostly": "O–H stretch of hydrogen-bonded OH on Si"}, {"per_cm": 3359, "mostly": "O–H stretch of hydrogen-bonded OH on Si"}, {"per_cm": 3331, "mostly": "O–H stretch of hydrogen-bonded OH on Si"}, {"per_cm": 3130, "gain": 7.7, "mostly": "antisymmetric C–H stretch of CH₃ on In"}, {"per_cm": 3029, "mostly": "symmetric C–H stretch of CH₃ on In"}, {"per_cm": 2965, "mostly": "O–H stretch of hydrogen-bonded OH on Si"}], "held_groups": "By PBEsol's forces in fields of ±0.1 V/Å, and with each bond as a local mode, the held bonds' stretches' summed normal intensity goes from 32 to 31 km/mol for 4 O–H."}, "notes_on_the_results": {"doubts": ["PBEsol's force constants after the step are noisy, as two that should be equal differ by 0.6 eV/Å²."]}, "run_times": ["r²SCAN+rVV10 relaxation in VASP, after a rough warm-up in PBEsol, 2 runs (118 to 126 atoms): 2,145 to 2,755 s each on 32 vCPUs (AMD EPYC).", "r²SCAN+rVV10 force constants and dipole derivatives by finite differences in VASP, after a rough warm-up in PBEsol, 17 runs (118 to 126 atoms): 1,263 to 9,501 s each on 32 vCPUs (AMD EPYC).", "rev-vdW-DF2 relaxation in VASP, after a rough warm-up in PBEsol, 2 runs (118 to 126 atoms): 2,139 to 2,466 s each on 16 vCPUs (AMD EPYC).", "rev-vdW-DF2 force constants and dipole derivatives by finite differences in VASP, after a rough warm-up in PBEsol, 13 runs (118 to 126 atoms): 1,167 to 11,616 s each on 16 vCPUs (AMD EPYC, Intel Xeon).", "PBEsol relaxation in VASP, after a rough warm-up in PBEsol, 2 runs (118 to 126 atoms): 1,221 to 2,616 s each on 16 vCPUs (AMD EPYC).", "PBEsol force constants and dipole derivatives by finite differences in VASP, after a rough warm-up in PBEsol, 13 runs (118 to 126 atoms): 648 to 5,057 s each on 16 vCPUs (AMD EPYC, Intel Xeon).", "PBEsol Born charges by perturbation theory in VASP, after a rough warm-up in PBEsol, 2 runs (118 to 126 atoms): 6,245 to 6,917 s each on 16 vCPUs (AMD EPYC).", "PBEsol forces in two fields along the normal in VASP, after a rough warm-up in PBEsol, 2 runs (118 to 126 atoms): 444 to 546 s each on 16 vCPUs (AMD EPYC)."]}